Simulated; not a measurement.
{"formula": "Sr3Sn2MoO9", "space_group": "C2/m", "property": "relaxed structure and formation energy", "method": {"name": "r²SCAN+U (U = 2.7 eV on Mo)", "program": "dft", "known_error": "On oxides and halides with a U in our tests, it missed measured formation enthalpies by 0.03 eV per atom and volumes by 1% on average. Its competing phases and elements may have used any of our builds. Put on one zero, their energies agreed within 0.13 meV per atom in nine of ten, but about one magnetic run in fifty ended in another state."}, "notes": ["The values with spin–orbit coupling rest on a further run, with no atom moved and the spins started along c. All the others leave it out.", "The hull is built from a list of measured and predicted phases of these elements, in the same method. Most of those were relaxed by a learned potential and then loosely by DFT, which in a few left the potential's cell as it was.", "The energies of the metals with a U, and of O₂, F₂ and Cl₂, each have a shift that is fitted to measured formation enthalpies.", "A label such as Sr1 counts that element's sites, in the structure's order.", "Our list of phases has no other structure of this formula, so none was compared.", "Its gap is called direct or indirect in the zone of the magnetic cell, which is twice as large as the crystal's primitive cell and folds its bands.", "The gap in r²SCAN+U may be too narrow, but a U on Mo or W can also open a gap in a crystal that is really a metal.", "r²SCAN+U can choose the wrong magnetic order, or give one to a crystal that really has none.", "With a U, an order of the d orbitals can distort a crystal far more than it really does."], "caution": "Some of these results are doubtful; see the notes after them.", "values": {"formation_energy_eV_per_atom": -2.551, "energy_above_hull_meV_per_atom": 42, "band_gap_eV": 1.54, "gap_is_direct": false, "least_direct_gap_eV": 1.56, "density_g_per_cm3": 6.17, "volume_Å3_per_atom": 13.29, "magnetic_order": "antiferromagnetic", "kind_of_order_is_decided_in_this_method": true, "net_moment_μB_per_formula_unit": 0.0, "formation_energy_with_spin_orbit_eV_per_atom": -2.548, "band_gap_with_spin_orbit_eV": 1.54, "dimensions_of_bonding": 3, "is_polar": false, "nearest_neighbours_Å": {"Mo–O": 1.99, "Sn–O": 2.02, "Sr–O": 2.62}, "neighbours": {"Sr1 and Sr2": "12 O at 2.62 to 3.13 Å [SrO₁₂ cuboctahedron]", "Sn": "6 O (2 at 2.02 and 4 at 2.04 Å) [SnO₆ octahedron, angles 85 to 94°]", "Mo": "6 O (4 at 1.99 and 2 at 2.10 Å) [MoO₆ octahedron]", "O1 and O2": "2 Sn at 2.02 to 2.04 Å (180° apart) and 4 Sr at 2.83 to 2.87 Å", "O3 and O4": "1 Sn at 2.02 to 2.04 Å, 1 Mo at 1.99 to 2.10 Å (Sn–O–Mo 166 to 168°) and 4 Sr at 2.62 to 3.13 Å"}, "shortest_distances_of_other_pairs_Å": {"Sr–Sn": 3.45, "Sr–Mo": 3.51}, "lowest_mixture_of_other_formulas": [{"formula": "SrSnO3", "space_group": "Pnma", "share_of_atoms": 0.667, "formation_energy_eV_per_atom": -2.571, "structure_is_from": "the Materials Project"}, {"formula": "SrMoO3", "space_group": "P-1", "share_of_atoms": 0.333, "formation_energy_eV_per_atom": -2.637, "structure_is_from": "the Materials Project"}], "energy_above_that_mixture_meV_per_atom": 42}, "structure": {"cell": {"a": 9.942, "b": 5.701, "c": 7.032, "beta": 90.5}, "sites": [["Sr", "2a", 0, 0, 0], ["Sr", "4i", 0.3337, 0, 0.6717], ["Sn", "4i", 0.3367, 0, 0.1692], ["Mo", "2c", 0, 0, 0.5], ["O", "2b", 0, 0.5, 0], ["O", "4e", 0.25, 0.25, 0], ["O", "4i", 0.1865, 0, 0.361], ["O", "8j", 0.0637, 0.2464, 0.6798]], "relaxed_in": "r²SCAN+U (U = 2.7 eV on Mo)", "before_relaxation": {"source": "a calculated one from the Alexandria database", "space_group": "P-3m1", "cell": {"a": 5.788, "c": 7.151}, "sites": [["Sr", "1a", 0, 0, 0], ["Sr", "2d", "1/3", "2/3", 0.3311], ["Sn", "2d", "1/3", "2/3", 0.8328], ["Mo", "1b", 0, 0, 0.5], ["O", "3e", 0.5, 0, 0], ["O", "6i", 0.1655, 0.8345, 0.6686]]}}, "notes_on_the_results": {"notes": ["A learned potential took the relaxation's first steps, and DFT finished it. Its relaxation looked for no distortion of lower symmetry, except any that an order of spins or orbitals brings. A separate calculation of its harmonic phonons, in the same method, gave an imaginary mode. That may mean that the crystal would distort at 0 K, but in a metal or a magnet it can also be only an error of that calculation. These values are for the structure as given.", "The crystal's relaxation began in space group P-3m1 with 15 atoms in the primitive cell, and didn't keep that symmetry.", "Through its 12 O, Sr1 shares faces with 6 Sr, 6 Sn and 2 Mo, and corners with 12 Sr. Through its 12 O, Sr2 shares faces with 6 Sr, 5 Sn and 3 Mo, and corners with 12 Sr. Through its 6 O, Sn shares faces with 8 Sr, and corners with 3 Sn (Sn–O–Sn 180°) and 3 Mo. Through its 6 O, Mo shares faces with 8 Sr, and corners with 6 Sn.", "The formation energy is relative to fcc Sr (ferromagnetic in r²SCAN, unlike the real metal; the moments lower that metal by about 8 meV per Sr atom), grey Sn, Mo's fitted energy and O₂'s fitted energy.", "Occupations of the d shells' natural orbitals, out of 1 for each spin, with U = 2.7 eV on Mo: Mo, majority 0.98 × 2, 0.37, 0.32, 0.29 and minority 0.33, 0.30, 0.23, 0.18 × 2.", "The electrons with a U may settle in several states, and this is the lowest that a search found in this cell. The orbitals with a U have less symmetry than the starting structure, and the atoms were free to follow."]}, "run_times": {"relaxation_and_ground_state": ["The learned potential PET-MAD, first guess at the structure, which DFT may not use (15 atoms): 9 s on 4 vCPUs (AMD EPYC).", "r²SCAN+U single point, 10 runs: from 8 s (15 atoms, 48 k-points, light settings) to 24 s (15 atoms, 4×4×4 k-mesh, spin-polarised) on 4 vCPUs (AMD EPYC), summing to 2.8 min.", "r²SCAN+U single point, 8 runs (spin-polarised): from 9 s (30 atoms, 24 k-points, light settings) to 33 s (30 atoms, 120 k-points) on 16 vCPUs (AMD EPYC), summing to 2.2 min.", "r²SCAN+U search for the lowest filling of the orbitals, 3 runs (spin-polarised, light settings): from 33 s (30 atoms, 9 k-points) to 1.7 min (15 atoms, 18 k-points) on 4 vCPUs (AMD EPYC), summing to 3.7 min.", "r²SCAN+U relaxation, 2 runs (15 atoms, spin-polarised): 18 s (48 k-points, 6 steps) and 31 s (4×4×4 k-mesh, 13 steps) on 16 vCPUs (AMD EPYC).", "r²SCAN+U single point with band energies, 3 runs (30 atoms, spin-polarised): from 13 s (24 k-points, bands at 10 k-points) to 57 s (120 k-points, bands at 75 k-points) on 16 vCPUs (AMD EPYC), summing to 1.8 min.", "r²SCAN+U+SOC single point with band energies (30 atoms, 24 k-points, bands at 10 k-points): 2.9 min on 16 vCPUs (AMD EPYC).", "Together these used 2.5 vCPU-hours."]}}